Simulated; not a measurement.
{"formula": "SrCuTeF", "space_group": "P4/nmm", "property": "electric field gradients and quadrupole couplings", "method": {"name": "r²SCAN", "program": "dft", "known_error": "In our tests on 74 crystals, 83 quadrupole couplings of various elements lay typically 10% from the measured ones, and within 25% four times in five, though small ones can be far off."}, "notes": ["The gradients are for atoms at rest. Vzz is the tensor's principal value of largest size. A coupling is the size of eQVzz/h, for the isotope's tabulated quadrupole moment Q (Stone, IAEA, INDC(NDS)-0833, 2021).", "Spin–orbit coupling is left out, which can move the gradients at and beside Te. In our tests it moved some heavy elements' by next to nothing, and Bi's in Bi₂Se₃ by over half.", "The remaining notes are on the crystal's structure and ground state.", "r²SCAN puts Cu's and Ag's filled d levels too high, so such a compound's gap is typically 0.6 to 1.1 eV too narrow, and can close.", "With spin–orbit coupling a gap in r²SCAN is usually too narrow, so it needn't be nearer the real one than the gap without."], "structure": {"origin_choice": 2, "cell": {"a": 4.24, "c": 9.206}, "sites": [["Sr", "2c", 0.25, 0.25, 0.3542], ["Cu", "2a", 0.75, 0.25, 0], ["Te", "2c", 0.25, 0.25, 0.8261], ["F", "2b", 0.75, 0.25, 0.5]], "relaxed_in": "r²SCAN", "starting_structure": "a calculated one from the Materials Project"}, "values": {"sites": {"Sr": {"Vzz_1e21_V_per_m2": 2.62, "asymmetry": 0.0, "isotope": "87Sr", "quadrupole_coupling_size_MHz": 19.3, "highest_NQR_line_MHz": 3.22}, "Cu": {"Vzz_1e21_V_per_m2": -0.44, "asymmetry": 0.0, "Vzz_axis": "along c", "isotope": "63Cu", "quadrupole_coupling_size_MHz": 2.34, "highest_NQR_line_MHz": 1.17}, "Te": {"Vzz_1e21_V_per_m2": 1.69, "asymmetry": 0.0}, "F": {"Vzz_1e21_V_per_m2": -0.153, "asymmetry": 0.0}}}, "ground_state": {"method": "r²SCAN", "program": "dft", "energy_above_hull_meV_per_atom": 11, "magnetic_order": "none"}, "notes_on_the_results": {"notes": ["By Löwdin's projections, Cu's d orbitals hold 9.87 electrons, and dxy + dx²−y² − (dxz + dyz)/2 − dz² is 0.00, with z along the axis of Vzz. These counts move charge from anions to cations, so they compare only between sites with like neighbours, and to about 0.03 electron. A positive imbalance makes Vzz more positive, but uneven p orbitals, which aren't counted, often outweigh it."]}, "run_times": {"this_property": ["r²SCAN single point with electric field gradients (8 atoms, 256 k-points): 6 s on 4 vCPUs (AMD EPYC).", "r²SCAN single point (8 atoms, 256 k-points): 8 s on 4 vCPUs (AMD EPYC).", "Together these used 56 vCPU-seconds."]}}